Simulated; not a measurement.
{"series": "Core levels of the products of the adsorption of aldehydes and ketones on amorphous SiO₂ with 2.1 OSiMe₃ and 2.1 OH per nm²", "what_changes": "the groups on the carbonyl", "about": "These values are gathered from the members' own records, and the series may have further members that aren't given here. A pair of members is compared in the methods that have both. The methods disagree on it if two put it in opposite orders, each by more than any stated margin, and it's otherwise too close to tell if one is within that margin. Signs are counted likewise. A percentage is null where the mean size is within the margin. Agreement between methods doesn't show that they're right.", "quantities": [{"quantity": "O 1s binding energy from the clean face's vacuum level, in eV", "methods_and_checks": ["Plane-wave PAW DFT in VASP 6.6.1, as the difference of total energies with and without a core hole, corrected on a surface for the hole's periodic images. Each functional takes the same structure, which r²SCAN+rVV10 in our DFT code relaxed, mostly from a learned potential's proposal. Each element's binding energies are tied to one measured line, so the functionals' agreement on their size shows little, and it's their changes between members that test them. The runs have a frozen core, and on our test molecules r²SCAN's 2p shifts of Al, Si, P and S were on average 6 to 7% larger than all-electron PySCF's, by up to 0.6 eV, and some metals' were off by as large a share or more. A small shift whose initial- and final-state parts nearly cancel can be off by a larger one. A member with unlike atoms of an element gives the sort that its note names. Unless the quantity names an element, that atom can be of another element from one member to the next, as the one that binds comes first. Outside metals each face has its own zero, its vacuum level, so a change of binding energy between faces includes that of their potentials, and spectra wouldn't show it as it stands. Members can differ in their site and coverage, and their own records have the known errors."], "members": [{"member": "MeCHO", "note": "1s of O in C2H4O, bonded to C, and to Si of the surface; its sort is unchecked against measurements", "r²SCAN": 536.57, "HSE06": 536.54, "PBEsol": 536.64}, {"member": "acetone", "note": "1s of O in C3H6O, bonded to C, and to Si of the surface; its sort is unchecked against measurements", "r²SCAN": 536.46, "HSE06": 536.42, "PBEsol": 536.52}, {"member": "butanal", "note": "1s of O in C4H8O, bonded to C, and to Si of the surface; its sort is unchecked against measurements", "r²SCAN": 536.54, "HSE06": 536.51, "PBEsol": 536.61}, {"member": "benzaldehyde", "note": "1s of O in C7H6O, bonded to C, and to Si of the surface; its sort is unchecked against measurements", "r²SCAN": 536.78, "HSE06": 536.76, "PBEsol": 536.84}], "agreement": {"margin": 0.1, "all methods": {"on_each_member's_sign": {"agree": 4, "disagree": 0}, "on_each_pair's_order": {"agree": 4, "disagree": 0, "too_close_to_tell": 2}}, "HSE06 against r²SCAN": {"on_each_member's_sign": {"agree": 4, "disagree": 0}, "on_each_pair's_order": {"agree": 4, "disagree": 0, "too_close_to_tell": 2}, "mean_difference": -0.03, "mean_absolute_difference_as_percent_of_the_mean_size": 0.0, "mean_absolute_difference_in_changes_between_members_as_percent_of_their_mean_size": 6.1}, "PBEsol against r²SCAN": {"on_each_member's_sign": {"agree": 4, "disagree": 0}, "on_each_pair's_order": {"agree": 4, "disagree": 0, "too_close_to_tell": 2}, "mean_difference": 0.065, "mean_absolute_difference_as_percent_of_the_mean_size": 0.0, "mean_absolute_difference_in_changes_between_members_as_percent_of_their_mean_size": 4.0}}}, {"quantity": "shift of the named atom's line from the free molecule's, in eV", "methods_and_checks": ["Plane-wave PAW DFT in VASP 6.6.1, as the difference of total energies with and without a core hole, corrected on a surface for the hole's periodic images. Each functional takes the same structure, which r²SCAN+rVV10 in our DFT code relaxed, mostly from a learned potential's proposal. Each element's binding energies are tied to one measured line, so the functionals' agreement on their size shows little, and it's their changes between members that test them. The runs have a frozen core, and on our test molecules r²SCAN's 2p shifts of Al, Si, P and S were on average 6 to 7% larger than all-electron PySCF's, by up to 0.6 eV, and some metals' were off by as large a share or more. A small shift whose initial- and final-state parts nearly cancel can be off by a larger one. A member with unlike atoms of an element gives the sort that its note names. Unless the quantity names an element, that atom can be of another element from one member to the next, as the one that binds comes first. Outside metals each face has its own zero, its vacuum level, so a change of binding energy between faces includes that of their potentials, and spectra wouldn't show it as it stands. Members can differ in their site and coverage, and their own records have the known errors."], "members": [{"member": "MeCHO", "note": "1s of O in C2H4O, bonded to C, and to Si of the surface; counted from free MeCHO's O bonded to C; its sort is unchecked against measurements", "r²SCAN": -1.88, "HSE06": -1.91, "PBEsol": -1.93}, {"member": "acetone", "note": "1s of O in C3H6O, bonded to C, and to Si of the surface; counted from free acetone's O bonded to C; its sort is unchecked against measurements", "r²SCAN": -1.32, "HSE06": -1.37, "PBEsol": -1.36}, {"member": "butanal", "note": "1s of O in C4H8O, bonded to C, and to Si of the surface; counted from free butanal's O bonded to C; its sort is unchecked against measurements", "r²SCAN": -1.66, "HSE06": -1.69, "PBEsol": -1.68}, {"member": "benzaldehyde", "note": "1s of O in C7H6O, bonded to C, and to Si of the surface; counted from free benzaldehyde's O bonded to C; its sort is unchecked against measurements", "r²SCAN": -0.62, "HSE06": -0.64, "PBEsol": -0.65}], "agreement": {"margin": 0.1, "all methods": {"on_each_member's_sign": {"agree": 4, "disagree": 0}, "on_each_pair's_order": {"agree": 6, "disagree": 0}}, "HSE06 against r²SCAN": {"on_each_member's_sign": {"agree": 4, "disagree": 0}, "on_each_pair's_order": {"agree": 6, "disagree": 0}, "mean_difference": -0.0325, "mean_absolute_difference_as_percent_of_the_mean_size": 2.4, "mean_absolute_difference_in_changes_between_members_as_percent_of_their_mean_size": 2.2}, "PBEsol against r²SCAN": {"on_each_member's_sign": {"agree": 4, "disagree": 0}, "on_each_pair's_order": {"agree": 6, "disagree": 0}, "mean_difference": -0.035, "mean_absolute_difference_as_percent_of_the_mean_size": 2.6, "mean_absolute_difference_in_changes_between_members_as_percent_of_their_mean_size": 2.4}}}, {"quantity": "C 1s binding energy from the clean face's vacuum level, in eV", "methods_and_checks": ["Plane-wave PAW DFT in VASP 6.6.1, as the difference of total energies with and without a core hole, corrected on a surface for the hole's periodic images. Each functional takes the same structure, which r²SCAN+rVV10 in our DFT code relaxed, mostly from a learned potential's proposal. Each element's binding energies are tied to one measured line, so the functionals' agreement on their size shows little, and it's their changes between members that test them. The runs have a frozen core, and on our test molecules r²SCAN's 2p shifts of Al, Si, P and S were on average 6 to 7% larger than all-electron PySCF's, by up to 0.6 eV, and some metals' were off by as large a share or more. A small shift whose initial- and final-state parts nearly cancel can be off by a larger one. A member with unlike atoms of an element gives the sort that its note names. Unless the quantity names an element, that atom can be of another element from one member to the next, as the one that binds comes first. Outside metals each face has its own zero, its vacuum level, so a change of binding energy between faces includes that of their potentials, and spectra wouldn't show it as it stands. Members can differ in their site and coverage, and their own records have the known errors."], "members": [{"member": "MeCHO", "note": "1s of C in C2H4O, bonded to H, O and C, and to C of the surface; its sort is unchecked against measurements", "r²SCAN": 291.32, "HSE06": 291.37, "PBEsol": 291.3}, {"member": "acetone", "note": "1s of C in C3H6O, bonded to O and 2 C, and to C of the surface; its sort is unchecked against measurements", "r²SCAN": 291.43, "HSE06": 291.5, "PBEsol": 291.46}, {"member": "butanal", "note": "1s of C in C4H8O, bonded to H, O and C, and to C of the surface; its sort is unchecked against measurements", "r²SCAN": 291.2, "HSE06": 291.26, "PBEsol": 291.19}, {"member": "benzaldehyde", "note": "1s of C in C7H6O, bonded to H, O and C, and to C of the surface; its sort is unchecked against measurements", "r²SCAN": 291.46, "HSE06": 291.53, "PBEsol": 291.44}], "agreement": {"margin": 0.1, "all methods": {"on_each_member's_sign": {"agree": 4, "disagree": 0}, "on_each_pair's_order": {"agree": 5, "disagree": 0, "too_close_to_tell": 1}}, "HSE06 against r²SCAN": {"on_each_member's_sign": {"agree": 4, "disagree": 0}, "on_each_pair's_order": {"agree": 5, "disagree": 0, "too_close_to_tell": 1}, "mean_difference": 0.0625, "mean_absolute_difference_as_percent_of_the_mean_size": 0.0, "mean_absolute_difference_in_changes_between_members_as_percent_of_their_mean_size": 7.9}, "PBEsol against r²SCAN": {"on_each_member's_sign": {"agree": 4, "disagree": 0}, "on_each_pair's_order": {"agree": 5, "disagree": 0, "too_close_to_tell": 1}, "mean_difference": -0.005, "mean_absolute_difference_as_percent_of_the_mean_size": 0.0, "mean_absolute_difference_in_changes_between_members_as_percent_of_their_mean_size": 18.0}}}, {"quantity": "shift from the substrate's own line, of a surface atom that the species has changed, in eV", "methods_and_checks": ["Plane-wave PAW DFT in VASP 6.6.1, as the difference of total energies with and without a core hole, corrected on a surface for the hole's periodic images. Each functional takes the same structure, which r²SCAN+rVV10 in our DFT code relaxed, mostly from a learned potential's proposal. Each element's binding energies are tied to one measured line, so the functionals' agreement on their size shows little, and it's their changes between members that test them. The runs have a frozen core, and on our test molecules r²SCAN's 2p shifts of Al, Si, P and S were on average 6 to 7% larger than all-electron PySCF's, by up to 0.6 eV, and some metals' were off by as large a share or more. A small shift whose initial- and final-state parts nearly cancel can be off by a larger one. A member with unlike atoms of an element gives the sort that its note names. Unless the quantity names an element, that atom can be of another element from one member to the next, as the one that binds comes first. Outside metals each face has its own zero, its vacuum level, so a change of binding energy between faces includes that of their potentials, and spectra wouldn't show it as it stands. Members can differ in their site and coverage, and their own records have the known errors."], "members": [{"member": "MeCHO", "note": "2p3/2 of surface Si bonded to O and 2 C, and to O of the species; its sort is unchecked against measurements", "r²SCAN": -2.21, "HSE06": -2.22, "PBEsol": -2.07}, {"member": "acetone", "note": "2p3/2 of surface Si bonded to O and 2 C, and to O of the species; its sort is unchecked against measurements", "r²SCAN": -2.2, "HSE06": -2.22, "PBEsol": -2.07}, {"member": "butanal", "note": "2p3/2 of surface Si bonded to O and 2 C, and to O of the species; its sort is unchecked against measurements", "r²SCAN": -2.19, "HSE06": -2.21, "PBEsol": -2.06}, {"member": "benzaldehyde", "note": "2p3/2 of surface Si bonded to O and 2 C, and to O of the species; its sort is unchecked against measurements", "r²SCAN": -1.91, "HSE06": -1.91, "PBEsol": -1.76}], "agreement": {"margin": 0.1, "all methods": {"on_each_member's_sign": {"agree": 4, "disagree": 0}, "on_each_pair's_order": {"agree": 3, "disagree": 0, "too_close_to_tell": 3}}, "HSE06 against r²SCAN": {"on_each_member's_sign": {"agree": 4, "disagree": 0}, "on_each_pair's_order": {"agree": 3, "disagree": 0, "too_close_to_tell": 3}, "mean_difference": -0.0125, "mean_absolute_difference_as_percent_of_the_mean_size": 0.6, "mean_absolute_difference_in_changes_between_members_as_percent_of_their_mean_size": 7.7}, "PBEsol against r²SCAN": {"on_each_member's_sign": {"agree": 4, "disagree": 0}, "on_each_pair's_order": {"agree": 3, "disagree": 0, "too_close_to_tell": 3}, "mean_difference": 0.138, "mean_absolute_difference_as_percent_of_the_mean_size": 6.5, "mean_absolute_difference_in_changes_between_members_as_percent_of_their_mean_size": 7.7}}}]}